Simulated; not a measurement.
{"formula": "SrCePd2Sn4", "space_group": "Amm2", "property": "Mössbauer parameters", "of": {"nucleus": "119Sn"}, "method": {"name": "r²SCAN", "program": "dft", "known_error": "In our tests its isomer shifts missed 27 measured ones by 0.12 mm/s on average, and its splittings were typically a quarter off, and too large for tin(II)."}, "notes": ["The parameters are for atoms at rest. Velocities are for the γ ray of 23.87 keV. The splitting has the sign of eQVzz, for the excited level's tabulated quadrupole moment Q of −132 mb (Stone, IAEA, INDC(NDS)-0833, 2021). A site's number counts its element's sites in the structure's order.", "The hyperfine field rests on the calculated magnetic order, leaves out its orbital and dipolar parts, and isn't given as a value. At Sb in Pd₂MnSb it was 15% too large (Phys. Rev. C 13, OSTI 7362589).", "The isomer shift is against CaSnO₃ or SnO₂, from the density at the nucleus by a straight line that is fitted to the measured shifts of 27 sites. How well it ranks similar crystals hasn't been tested.", "Spin–orbit coupling is left out, which can move the gradients at and beside Ce and Sn. In our tests it moved some heavy elements' by next to nothing, and Bi's in Bi₂Se₃ by over half.", "The gradients are those of the magnetic state, whose order, uneven filling of the orbitals or slight distortion can give a site a gradient or an asymmetry that the structure's symmetry forbids.", "The remaining notes are on the crystal's structure and ground state.", "r²SCAN leaves the 4f electron of trivalent Ce at the Fermi level, which can make an insulator a metal. A partly filled 4f shell has several states in r²SCAN, and a calculation can end in one that is up to 0.1 eV per atom above the lowest.", "r²SCAN can give a metal moments that are too large, or that the real one lacks, and can choose the wrong order."], "caution": "The crystal's structure or ground state is in some doubt; see the notes after the results.", "values": {"sites": {"Sn1": {"isomer_shift_mm_per_s": 1.8, "quadrupole_splitting_mm_per_s": 1.28, "Vzz_1e21_V_per_m2": -15.4, "asymmetry": 0.19, "Vzz_axis": "along c", "contact_hyperfine_field_T": null}, "Sn2": {"isomer_shift_mm_per_s": 1.89, "quadrupole_splitting_mm_per_s": -0.66, "Vzz_1e21_V_per_m2": 7.87, "asymmetry": 0.24, "Vzz_axis": "along a", "contact_hyperfine_field_T": null}, "Sn3": {"isomer_shift_mm_per_s": 1.97, "quadrupole_splitting_mm_per_s": -0.64, "Vzz_1e21_V_per_m2": 7.78, "asymmetry": 0.02, "Vzz_axis": "along a", "contact_hyperfine_field_T": null}, "Sn4": {"isomer_shift_mm_per_s": 1.8, "quadrupole_splitting_mm_per_s": 1.27, "Vzz_1e21_V_per_m2": -15.3, "asymmetry": 0.07, "Vzz_axis": "along c", "contact_hyperfine_field_T": null}}, "mean_isomer_shift_mm_per_s": 1.87}, "structure": {"cell": {"a": 4.58, "b": 4.578, "c": 19.551}, "sites": [["Sr", "2a", 0, 0, 0], ["Ce", "2b", 0.5, 0, 0.2209], ["Pd", "2a", 0, 0, 0.7828], ["Pd", "2b", 0.5, 0, 0.4305], ["Sn", "2a", 0, 0, 0.3577], ["Sn", "2a", 0, 0, 0.6509], ["Sn", "2b", 0.5, 0, 0.5663], ["Sn", "2b", 0.5, 0, 0.8565]], "relaxed_in": "r²SCAN", "starting_structure": "a calculated one from the Open Quantum Materials Database"}, "ground_state": {"method": "r²SCAN", "program": "dft", "energy_above_hull_meV_per_atom": 5, "magnetic_order": "antiferromagnetic", "kind_of_order_is_decided_in_this_method": false}, "notes_on_the_results": {"notes": ["At Sn1 the calculation gives a contact hyperfine field of zero.", "At Sn2 the calculation gives a contact hyperfine field of zero.", "At Sn3 the calculation gives a contact hyperfine field of size 0.4 T.", "At Sn4 the calculation gives a contact hyperfine field of zero.", "By Löwdin's projections, Sn1's valence shell holds 1.36 s and 2.76 p electrons, of which the p orbital along the axis of Vzz holds 1.08 electrons, and the two across it 0.84 each on average; Sn2's valence shell holds 1.35 s and 2.89 p electrons, of which the p orbital along the axis of Vzz holds 0.86 electrons, and the two across it 1.01 each on average; Sn4's valence shell holds 1.36 s and 2.78 p electrons, of which the p orbital along the axis of Vzz holds 1.08 electrons, and the two across it 0.85 each on average. These counts move charge from anions to cations, so they compare only between sites with like neighbours, and to about 0.03 electron. In our tests such counts followed large changes of a gradient, but not always those of about 10%. In a few test crystals an s electron was worth about +3.6 mm/s of shift, and a p electron −0.4.", "The remaining notes are on the crystal's structure and ground state.", "The magnetic order is undecided, since the lowest states are too close to rank with confidence."]}, "run_times": {"this_property": ["r²SCAN single point with electric field gradients, 2 runs (16 atoms, spin-polarised): 79 s (240 k-points) and 2.1 min (480 k-points) on 16 vCPUs (AMD EPYC).", "r²SCAN single point (16 atoms, 288 k-points, spin-polarised): 1.8 min on 16 vCPUs (AMD EPYC).", "Together these used 83 vCPU-minutes."]}}